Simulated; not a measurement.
{"formula": "YBiO2F2", "space_group": "P-4m2", "property": "vacancy", "of": {"defect": "Bi vacancy", "charge": 0}, "method": {"name": "r²SCAN supercell, relaxed in a fixed cell", "program": "dft", "known_error": "In 25 pure metals the vacancy's energy was 0.3 eV from the measured one on average and up to 1.1 eV off, and five vacancies other than O's in compounds with a gap were 0.2 to 1.1 eV too low; no alloy or metallic compound was checked, and of magnetic compounds only two oxides, whose O vacancies were 0.3 and 0.9 eV too high."}, "notes": ["Only the neutral defect was calculated, though in a crystal with a gap a charged one may cost less.", "The values leave out spin–orbit coupling.", "The remaining notes are on the crystal's structure and ground state.", "With spin–orbit coupling a gap in r²SCAN is usually too narrow, so it needn't be nearer the real one than the gap without."], "values": {"formation_energy_with_its_atom_put_in_its_element_eV": null, "element_as": null, "change_of_net_moment_muB": null}, "structure": {"cell": {"a": 3.885, "c": 5.583}, "sites": [["Y", "1a", 0, 0, 0], ["Bi", "1c", 0.5, 0.5, 0.5], ["O", "2g", 0, 0.5, 0.2565], ["F", "2g", 0, 0.5, 0.7847]], "relaxed_in": "r²SCAN", "starting_structure": "a calculated one from the Materials Project"}, "ground_state": {"method": "r²SCAN", "program": "dft", "energy_above_hull_meV_per_atom": 100, "magnetic_order": "none"}, "notes_on_the_results": {"notes": ["Its energy isn't settled. One Y lies 6.7 Å away, about as far as the supercell reaches, yet its bond to one O, which is 4.6 Å from the defect, goes from 2.41 to 2.80 Å. So the distortion may be that of the defect and its copies together, and a lone one's may differ. In a supercell of 60 atoms that repeats every 10.3 Å, the calculation gave 4.20 eV for the vacancy, against rhombohedral Bi (space group R-3m). The cell's net moment changed by 1.00 μB. A lone vacancy's energy in this crystal may be very different, so nothing here counts as a value. A learned potential (PET-OMat) gave DFT its first guess. Six further starting structures for DFT had a new bond between two of the vacancy's anions, or one anion moved into the empty site. One of the first kind gave the lowest form, though those anions moved apart again.", "The remaining notes are on the crystal's structure and ground state.", "Without spin–orbit coupling, a wide gap in r²SCAN of an oxide of Bi is typically within about 10% of the measured edge of absorption."]}, "run_times": {"this_property": ["The learned potential PET-OMat, relaxations of a supercell with a vacancy (59 atoms, 1 defect position): 50 s on 16 vCPUs (AMD EPYC).", "r²SCAN relaxation in a fixed cell, 19 runs (2×2×2 k-mesh): from 14 s (59 atoms, 8 steps) to 3.1 min (59 atoms, 28 steps) on 16 vCPUs, summing to 15 min.", "r²SCAN single point, 25 runs (59 atoms, spin-polarised): from 11 s to 56 s (both of those: 2×2×2 k-mesh) on 16 vCPUs, summing to 9.3 min.", "r²SCAN single point, 2 runs (6 atoms): 4 s (80 k-points) and 4 s (270 k-points) on 4 vCPUs (AMD EPYC).", "Together these used 6.7 vCPU-hours.", "Its runs, timed or not, include those on the perfect crystal, but not any shared ones behind its element's energy."]}}